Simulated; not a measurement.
{"formula": "CuInSe2", "space_group": "P-4m2", "property": "electronic permittivity and Born charges", "method": {"name": "HSE06 perturbation theory, with the ions held, on the structure from r²SCAN+rVV10", "program": "dft", "known_error": "In our tests of HSE06 on 19 crystals without moments, the electronic permittivity was typically 2% from the measured one, and at worst 35% too low."}, "notes": ["HSE06, or a U, can also open a gap in a crystal that is really a metal, and an insulator's response then doesn't apply to it.", "The indices and the reflectance, at normal incidence, hold well below the gap and above the vibrations, and the polarisability is by Clausius and Mossotti's relation. A single permittivity is a mean over directions, and the single index and the reflectance follow from the mean electronic permittivity. The principal indices are listed lowest first, and the birefringence is their spread.", "Tensors have x along a and y in the plane of a and b, and a Born tensor is that of the atom at its site's listed position, with a row for each direction of the field.", "The structure's stability wasn't tested in HSE06.", "The remaining notes are on the crystal's structure and ground state.", "r²SCAN+rVV10 puts Cu's and Ag's filled d levels too high, so such a compound's gap is typically 0.6 to 1.1 eV too narrow, and can close."], "caution": "Some of these results are doubtful; see the notes after them.", "values": {"electronic_permittivity": 8.31, "refractive_index": 2.88, "principal_refractive_indices": [2.855, 2.855, 2.937], "birefringence": 0.082, "reflectance_below_the_gap": 0.235, "electronic_polarisability_Å3_per_formula_unit": 16.4, "electronic_permittivity_tensor": [[8.15, 0, 0], [0, 8.15, 0], [0, 0, 8.62]], "born_charges_e": [{"site": "Cu", "mean": 0.97, "tensor": [[0.99, 0, 0], [0, 0.99, 0], [0, 0, 0.94]]}, {"site": "In", "mean": 2.88, "tensor": [[2.98, 0, 0], [0, 2.98, 0], [0, 0, 2.67]]}, {"site": "Se", "mean": -1.92, "tensor": [[-2.66, 0, 0], [0, -1.31, 0], [0, 0, -1.81]]}]}, "measured": ["Measured on CuInSe2 (I-42d): electronic permittivity 8.1.", "Measured on CuInSe2 (chalcopyrite, I-42d): electronic permittivity 8.1 (300 K).", "Measured on CuInSe2 (chalcopyrite, I-42d): refractive index 2.7 (at 1400 nm, 300 K).", "Measured on CuInSe2 (chalcopyrite, I-42d): refractive index 2.8 (at 600 nm)."], "structure": {"cell": {"a": 4.104, "c": 5.751}, "sites": [["Cu", "1a", 0, 0, 0], ["In", "1c", 0.5, 0.5, 0.5], ["Se", "2g", 0, 0.5, 0.2197]], "relaxed_in": "r²SCAN+rVV10", "starting_structure": "a calculated one from the Alexandria database"}, "ground_state": {"method": "r²SCAN+rVV10", "program": "dft", "energy_above_hull_meV_per_atom": 0, "magnetic_order": "none"}, "notes_on_the_results": {"notes": ["The crystal has no gap in r²SCAN+rVV10, and a separate run found one of 0.71 eV in HSE06.", "Where the gap without exact exchange is narrow or closed, as it is here, HSE06's electronic permittivity can be far off."]}, "run_times": {"this_property": ["HSE06 single point (4 atoms, 96 k-points): 11 s on 16 vCPUs (AMD EPYC).", "HSE06 DFPT permittivity and Born charges with their ground state (4 atoms, 96 k-points, 1,960-point non-uniform k-mesh for the field's response in a reduced basis, 18-point k-mesh for the exact exchange in that response): 5.3 min on 16 vCPUs (AMD EPYC).", "Together these used 88 vCPU-minutes."]}}